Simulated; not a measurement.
{"formula": "V3SnC", "space_group": "Cmcm", "property": "plasma frequency and Fermi velocity", "method": {"name": "r²SCAN", "program": "The DFT code and BoltzTraP2 26.3.1", "known_error": "In our tests on 28 metals, its plasma frequencies missed the measured ones by 13% in the median and were mostly too high, most of all in the magnets Fe and FeSn, at 1.7 and 2.6 times the measured."}, "notes": ["BoltzTraP2 interpolated the bands from 684 irreducible k-points. The sums over the Fermi surface are at 300 K, without spin–orbit coupling. The plasma frequency is Drude's, unscreened. All electrons are taken to have one mean free path λ, which isn't calculated. Correlations that make electrons heavier are left out.", "These are the figures of the magnetic order that is given, and can change much with that order.", "The remaining notes are on the crystal's structure and ground state.", "r²SCAN puts grey tin, the reference for Sn, about 0.1 eV per atom too far below white tin, the metal (against the real difference in Mehl et al., arXiv:2010.07168). So a metal's formation energy can be about 0.1 eV too high for each Sn atom, as our fit to measured intermetallics also finds, with a wide scatter. That changes its energy above the hull only where elemental Sn is a competing phase."], "caution": "The crystal's structure or ground state is in some doubt; see the notes after the results.", "structure": {"cell": {"a": 3.073, "b": 11.118, "c": 8.035}, "sites": [["V", "4c", 0, 0.0227, 0.25], ["V", "8f", 0, 0.3862, 0.0472], ["Sn", "4c", 0, 0.7393, 0.25], ["C", "4a", 0, 0, 0]], "relaxed_in": "r²SCAN", "starting_structure": "a calculated one from the Alexandria database"}, "values": {"plasma_frequency_eV": 1.36, "rms_fermi_velocity_1e5_m_per_s": 1.57, "resistivity_times_mean_free_path_1e-16_ohm_m2": 49.4, "lowest_plasma_frequency_eV": 0.94, "highest_plasma_frequency_eV": 1.7, "resistivity_times_mean_free_path_along_best_axis_1e-16_ohm_m2": 31.2, "resistivity_times_mean_free_path_along_worst_axis_1e-16_ohm_m2": 74.3}, "ground_state": {"method": "r²SCAN", "program": "dft", "energy_above_hull_meV_per_atom": 59, "magnetic_order": "antiferromagnetic"}, "notes_on_the_results": {"notes": ["The plasma frequency is 1.70 eV along a, 1.32 along b and 0.94 along c, with a root mean square of 1.36. On their own k-mesh, these sums have 0.39 states per eV and atom at the Fermi level.", "The resistivity times λ is 31.2 × 10⁻¹⁶ Ω m² along a, 65.8 along b and 74.3 along c, with a harmonic mean of 49.4.", "The remaining notes are on the crystal's structure and ground state.", "DFT often gives a metal weak moments that the real one lacks, so this one's may not be real."]}, "run_times": {"this_property": ["r²SCAN single point with band energies, 5 runs (10 atoms, 648 k-points, spin-polarised): from 29 s (bands at 120 k-points) to 52 s (bands at 684 k-points) on 16 vCPUs (AMD EPYC), summing to 3.4 min.", "BoltzTraP2, band interpolation and Boltzmann transport, 3 runs (10 atoms, 16 bands): from 6 s (120 irreducible k-points) to 6 s (684 irreducible k-points) on 4 vCPUs (AMD EPYC), summing to 18 s.", "Together these used 56 vCPU-minutes."]}}